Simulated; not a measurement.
{"formula": "Y8Ag2In", "space_group": "C2/m", "property": "magnetic moments under pressure", "method": {"name": "r²SCAN, from cells of slightly less and more volume with the shape and atoms relaxed, at 0 K", "program": "dft", "known_error": "In our tests of r²SCAN on three strongly magnetic metals, the net moment's fall with pressure was within 12% of the measured one in two of them, but three times too small in YFe₂, and in 29 crystals whose d ln m/d ln V was 1 or more, another meta-GGA found no magnetic order in half, and typically differed by a factor of two in the rest."}, "caution": "The crystal's structure or ground state is in some doubt; see the notes after the results.", "values": {"log_moment_slope_with_log_volume": 0.7, "hydrostatic_bulk_modulus_GPa": 52.3}, "structure": {"cell": {"a": 17.966, "b": 5.251, "c": 7.116, "beta": 108.63}, "sites": [["Y", "4i", 0.0939, 0, 0.4662], ["Y", "4i", 0.1734, 0, 0.9788], ["Y", "4i", 0.3058, 0, 0.687], ["Y", "4i", 0.469, 0, 0.2257], ["Ag", "4i", 0.3179, 0, 0.2936], ["In", "2a", 0, 0, 0]], "relaxed_in": "r²SCAN", "starting_structure": "a calculated one from the Alexandria database"}, "ground_state": {"method": "r²SCAN", "program": "dft", "energy_above_hull_meV_per_atom": 33, "magnetic_order": "ferromagnetic", "kind_of_order_is_decided_in_this_method": false}, "notes_on_the_results": {"notes": ["With 2% less and more volume (steps of 0.02 in ln V), and the shape and atoms relaxed, in the same magnetic order, the pressure changes by +1.09 and −1.01 GPa, which is a bulk modulus of 52.3 GPa. Each 1% of volume changes a by 0.37%, b by 0.33% and c by 0.28%, and the angles too.", "The integral of the spin density's size, which is 0.13 μB per atom, changes by −1.30% when squeezed and by +1.52% when stretched, so d ln m/d ln V is 0.70. The net moment changes by +0.002 and −0.001 μB per formula unit.", "The remaining notes are on the crystal's structure and ground state.", "The crystal's relaxation moved far from the starting structure.", "The magnetic order is undecided, since the lowest states are too close to rank with confidence. DFT often gives a metal weak moments that the real one lacks, so this one's may not be real."]}, "run_times": {"this_property": ["r²SCAN relaxation in a fixed cell, 7 runs (11 atoms, 315 k-points, spin-polarised): from 3.0 min (2 steps) to 3.9 min (4 steps) on 16 vCPUs (Intel Xeon), summing to 24 min."]}}